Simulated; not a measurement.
{"formula": "Pd3Pb", "space_group": "Pm-3m", "property": "Bader charges", "method": {"name": "r²SCAN, with Bader's analysis of the density", "program": "our DFT code", "known_error": "In our tests on over 100 crystals, our DFT code's and VASP's mean charges of an element differed by 0.01 e in the median, and by about 0.3 e at most, in perchlorates, where our DFT code's match a calculation with all the electrons."}, "notes": ["A Bader charge is not an oxidation state: in a salt it's usually smaller, and in an alloy it also counts how the atoms share the space.", "Our own script averages the atoms' charges, and gives any maximum of the density on a bond between two like atoms of a non-metal or metalloid to those atoms.", "Electrons between the atoms, as in an electride, count as an atom's unless the density has a maximum there.", "The values leave out spin–orbit coupling."], "structure": {"cell": {"a": 4.071}, "sites": [["Pd", "3c", 0, 0.5, 0.5], ["Pb", "1a", 0, 0, 0]], "relaxed_in": "r²SCAN", "starting_structure": "a measured one from the Crystallography Open Database"}, "values": {"mean_charges_e": {"Pd": -0.22, "Pb": 0.66}, "mean_basin_volumes_Å3": {"Pd": 16.6, "Pb": 17.7}}, "ground_state": {"method": "r²SCAN", "program": "our DFT code", "energy_above_hull_meV_per_atom": 0, "magnetic_order": "none"}, "run_times": {"this_property": ["Our DFT code, r²SCAN single point with Bader charges (4 atoms, 3,456 k-points): 10 s on 4 vCPUs (AMD EPYC)."]}}